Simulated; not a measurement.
{"formula": "HfMoZn4", "space_group": "F-43m", "property": "optical response and colour of a metal", "method": {"name": "r²SCAN", "program": "dft", "known_error": "In our tests on 21 metals, its reflectance near 633 nm missed the measured one by 4 percentage points in the median, but by 19 to 28 in copper, TiN and AuAl₂, and in an earlier test by 38 in VN."}, "notes": ["The spectrum is that of independent particles, without local fields or spin–orbit coupling. The free electrons' damping isn't calculated, but taken as 0.1 eV. The transitions between bands are smeared by 0.1 eV, and their lifetimes, which would smooth peaks and dips, are left out.", "A reflectance is a flat surface's at normal incidence, and the colour is that of its mirror reflection in daylight. They and ε are means over polarisations. The film is free-standing and has that mean ε, and the sunlight is AM1.5G. The sphere is far smaller than the wavelength, and a value for a range is a mean over photon energy.", "The lowest plasmon is taken as the first energy at which ε₁ rises through zero with an ε₂ under 2, or under 5 if that zero is sharp. The strongest peak of energy loss can lie far higher. Over 8 eV ε₁ often grazes zero, so the plasmon can be many eV wide, and another zero could have counted. Its energy hasn't been tested against measurement."], "structure": {"cell": {"a": 7.071}, "sites": [["Hf", "4a", 0, 0, 0], ["Mo", "4c", 0.25, 0.25, 0.25], ["Zn", "16e", 0.6244, 0.6244, 0.6244]], "relaxed_in": "r²SCAN", "starting_structure": "a calculated one from the Open Quantum Materials Database"}, "values": {"unscreened_plasma_energy_of_free_electrons_eV": 2.56, "lowest_plasmon_eV": 15.98, "interband_onset_eV": null, "reflectance_percent": {"450 nm": 50, "550 nm": 48, "633 nm": 51, "650 nm": 51}, "permittivity_at_633_nm": {"ε1": 7.8, "ε2": 21}, "interband_ε2": {"0.5 eV": 77, "0.75 eV": 41, "1 eV": 47, "1.25 eV": 19, "1.5 eV": 18, "2 eV": 21, "3 eV": 20, "5 eV": 7.8}, "colour_CIELAB": {"L*": 75, "a*": 2, "b*": -1, "C*": 2}, "sunlight_absorbed_by_an_opaque_piece_percent": 47, "daylight_through_a_10_nm_film_percent": 23, "absorption_of_a_small_sphere_in_water_um2_per_um3": {"400 to 700 nm": 11, "700 to 1350 nm": 5.4}, "mean_interband_ε2_from_800_to_2500_nm": 38}, "ground_state": {"method": "r²SCAN", "program": "dft", "energy_above_hull_meV_per_atom": 0, "magnetic_order": "none"}, "notes_on_the_results": {"notes": ["The mean ε₁ first rises through zero at 0.25 eV, but with an ε₂ of 51 that is too damped to count as a plasmon. The lowest zero that is sharp, or has little loss, is the plasmon at 15.98 eV.", "Up to 8 eV, the mean ε₂ of the transitions between bands has local peaks of 75 at 0.5 eV and 11 at 7.0 eV. It is already over 1 at 0.3 eV, the lowest energy that is looked at, so no onset is given. A clear window, in which it stays under 1 just above the plasmon, is looked for only where the plasmon lies under 5 eV.", "Between 0.5 and 5 eV, a small sphere of it in water absorbs with its most prominent peak at 1.30 eV, where its cross-section for each volume is 7.5 μm² per μm³ and ε is 0.47 + 18i. By 5 eV that cross-section has risen further, to 65. The sphere's plasmon needs ε₁ near −3.5 and a small ε₂."]}, "run_times": {"this_property": ["r²SCAN single point with independent-particle optics (6 atoms, 9×9×9 k-mesh, 38 empty bands): 4.0 min on 4 vCPUs (AMD EPYC)."]}}